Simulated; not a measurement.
{"formula": "Bi2MgSnO6", "space_group": "P2_1/c", "property": "electric field gradients and quadrupole couplings", "method": {"name": "r²SCAN", "program": "dft", "known_error": "In our tests on 74 crystals, 83 quadrupole couplings of various elements lay typically 10% from the measured ones, and within 25% four times in five, though small ones can be far off."}, "notes": ["The gradients are for atoms at rest. Vzz is the tensor's principal value of largest size. A coupling is the size of eQVzz/h, for the isotope's tabulated quadrupole moment Q (Stone, IAEA, INDC(NDS)-0833, 2021, and for Bi arXiv:2503.19488). A site's number counts its element's sites in the structure's order. The gradients are calculated with harder PAW data than usual, which can change the gradients at elements other than Bi by about a tenth.", "Spin–orbit coupling is left out, which can move the gradients at and beside Bi and Sn. In our tests it moved some heavy elements' by next to nothing, and Bi's in Bi₂Se₃ by over half.", "The remaining notes are on the crystal's structure and ground state.", "With spin–orbit coupling a gap in r²SCAN is usually too narrow, so it needn't be nearer the real one than the gap without."], "caution": "Some of these results are doubtful; see the notes after them.", "values": {"sites": {"Bi": {"Vzz_1e21_V_per_m2": -13.1, "asymmetry": 0.53, "Vzz_axis": "at 37° to its shortest bond (to O)", "isotope": "209Bi", "quadrupole_coupling_size_MHz": 134, "highest_NQR_line_MHz": 21.8}, "Mg": {"Vzz_1e21_V_per_m2": 0.4, "asymmetry": 0.89, "isotope": "25Mg", "quadrupole_coupling_size_MHz": 1.93, "highest_NQR_line_MHz": 0.519}, "Sn": {"Vzz_1e21_V_per_m2": 1.72, "asymmetry": 0.88}, "O1": {"Vzz_1e21_V_per_m2": 3.64, "asymmetry": 0.54, "isotope": "17O", "quadrupole_coupling_size_MHz": 2.25, "highest_NQR_line_MHz": 0.643}, "O2": {"Vzz_1e21_V_per_m2": 4.28, "asymmetry": 0.31, "isotope": "17O", "quadrupole_coupling_size_MHz": 2.65, "highest_NQR_line_MHz": 0.78}, "O3": {"Vzz_1e21_V_per_m2": -4.42, "asymmetry": 0.82, "isotope": "17O", "quadrupole_coupling_size_MHz": 2.73, "highest_NQR_line_MHz": 0.745}}}, "structure": {"cell": {"a": 5.509, "b": 5.831, "c": 9.649, "beta": 124.54}, "sites": [["Bi", "4e", 0.2411, 0.0447, 0.7501], ["Mg", "2a", 0, 0, 0], ["Sn", "2d", 0.5, 0, 0.5], ["O", "4e", 0.1373, 0.1877, 0.4504], ["O", "4e", 0.2681, 0.6962, 0.4483], ["O", "4e", 0.3621, 0.0341, 0.2512]], "relaxed_in": "r²SCAN", "starting_structure": "a calculated one from the Alexandria database"}, "ground_state": {"method": "r²SCAN", "program": "dft", "energy_above_hull_meV_per_atom": 41, "magnetic_order": "none"}, "notes_on_the_results": {"notes": ["By Löwdin's projections, Bi's p orbital along the axis of Vzz holds 0.54 electrons, and the two across it 0.53 each on average. These counts move charge from anions to cations, so they compare only between sites with like neighbours, and to about 0.03 electron. In our tests an imbalance of under 0.2 electron followed the gradient poorly.", "Where the asymmetry is near 1, Vzz's sign and axis say little.", "The remaining notes are on the crystal's structure and ground state.", "Without spin–orbit coupling, a wide gap in r²SCAN of an oxide of Bi is typically within about 10% of the measured edge of absorption."]}, "run_times": {"this_property": ["r²SCAN single point with electric field gradients (20 atoms, 150 k-points, 800 eV cutoff): 20 s on 16 vCPUs (AMD EPYC).", "r²SCAN single point (20 atoms, 150 k-points): 13 s on 16 vCPUs (AMD EPYC).", "Together these used 8.8 vCPU-minutes."]}}